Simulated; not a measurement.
{"formula": "Cu2GaAlSe2S2", "space_group": "C2", "property": "point defect", "of": {"defect": "N on S's site"}, "method": {"name": "HSE06 supercell at one k-point, with the atoms held where r²SCAN left them after a search in PBEsol, and corrected for its size", "program": "VASP 6.6.1, with our DFT code for the band gap and the permittivities, and pydefect 0.10.1 for the correction", "known_error": "Only two deep acceptors' levels were checked, which were 0.06 and 0.13 eV deeper than measured; it binds localised holes less deeply than our study in r²SCAN, by up to 2 eV in the widest gaps."}, "notes": ["Charges from +1 to −1 were calculated, in a supercell of 48 atoms whose images lie 10.2 Å apart. There, at one mean-value k-point, away from Γ, VASP relaxed ten defect structures with PBEsol, and then, with r²SCAN, the best at each charge that the defect held. A relaxation stops, often at its first step in the second functional, once it is predicted to gain under 4 meV more in the first or 8 meV in the second, and that gain is counted. One that runs out of steps may have up to 50 meV left. The size correction (after Kumagai and Oba) uses a static permittivity of 9.2 to 9.9 by axis.", "Only the nearest neighbours are listed, so longer bonds may be left out.", "The remaining notes are on the crystal's structure and ground state.", "r²SCAN puts Cu's and Ag's filled d levels too high, so such a compound's gap is typically 0.6 to 1.1 eV too narrow, and can close."], "structure": {"cell": {"a": 7.705, "b": 10.788, "c": 5.462, "beta": 135.1}, "sites": [["Cu", "2a", 0, 0, 0], ["Cu", "2b", 0, 0.2795, 0.5], ["Ga", "2a", 0, 0.5131, 0], ["Al", "2b", 0, 0.7711, 0.5], ["Se", "4c", 0.2442, 0.1417, 0.9971], ["S", "4c", 0.249, 0.8897, 0.5072]], "relaxed_in": "r²SCAN", "starting_structure": "a calculated one from the Materials Project"}, "values": {"host_band_gap_eV": 2.17, "stable_charges": [0, -1], "further_charges_may_be_stable": true, "transition_levels": [{"charges": "0/-1", "above_valence_band_eV": 0.42, "below_conduction_band_eV": 1.75}]}, "ground_state": {"method": "r²SCAN", "program": "our DFT code", "energy_above_hull_meV_per_atom": 30, "magnetic_order": "none"}, "notes_on_the_results": {"notes": ["VASP then ran HSE06 on three of the defect's structures and on the perfect cell, with the atoms held. Those are the states that were stable in r²SCAN or might become so, and the hybrid hasn't tested any other charge. The valence-band top is the perfect cell's highest level, moved by r²SCAN's step from its k-point to the true top, and the gap of 2.2 eV is HSE06's by our DFT code.", "As the Fermi level rises through the gap, the defect's charge goes from 0 to −1. (0/−1) lies 0.42 eV above the valence-band top and 1.75 eV below the conduction-band bottom. No positive state was found to be stable in the gap (but no starting structure put a second hole into the first one's distortion).", "Counting from the valence-band top, the study from r²SCAN's energies, in the same gap, has (0/−1) at 0.46 eV. That study's energy at a charge of 0 isn't plain r²SCAN's, whose self-interaction tends to spread a carrier. The trapped hole's energy is taken from its orbital, as calculated in the same structure without that carrier.", "At a charge of −1, it has 1 Al at 1.83 Å, 1 Ga at 1.90 Å and 2 Cu at 1.98 Å, where S had 1 Al at 2.28 Å, 2 Cu at 2.29 Å and 1 Ga at 2.32 Å. At a charge of 0, with one unpaired electron and 76% of the atoms' spin on two Cu and one N, it has 1 Al at 1.86 Å, 1 Ga at 1.93 Å and 2 Cu at 1.96 Å, where S had 1 Al at 2.28 Å, 2 Cu at 2.29 Å and 1 Ga at 2.32 Å.", "With self-interaction taken out, the study in r²SCAN traps a hole 0.46 eV from the valence-band top, at a charge of 0. Methods can differ by half an eV or more on such a carrier, even on one structure."]}, "run_times": {"this_property": ["Our DFT code, r²SCAN single point (8 atoms, 75 k-points): 11 s on 4 vCPUs (Intel Xeon 6975P-C).", "Our DFT code, HSE06 single point with band energies (8 atoms, 112 k-points, bands at 3 k-points): 2.0 min on 16 vCPUs (AMD EPYC).", "Our DFT code, r²SCAN single point with band energies (8 atoms, 128 k-points, bands at 4 k-points): 14 s on 4 vCPUs (AMD EPYC).", "Our DFT code, r²SCAN DFPT Γ-point phonons, permittivity and Born charges with their ground state (8 atoms, 128 k-points, further k-points of its own for the field's response): 93 s on 16 vCPUs (AMD EPYC).", "pydefect, finite-size charge corrections, 16 runs: 2 to 3 s each on 4 vCPUs (AMD EPYC), summing to 43 s.", "Its runs, timed or not, include those on the perfect crystal, and the semilocal search for the defect's structures."]}}